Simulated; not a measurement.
{"formula": "BaNiCuSb2", "space_group": "I-4m2", "property": "electric field gradients and quadrupole couplings", "method": {"name": "r²SCAN", "program": "our DFT code", "known_error": "In our tests on 74 crystals, 83 quadrupole couplings of various elements lay typically 10% from the measured ones, and within 25% four times in five, though small ones can be far off."}, "notes": ["The gradients are for atoms at rest. Vzz is the tensor's principal value of largest size. A coupling is the size of eQVzz/h, for the isotope's tabulated quadrupole moment Q (Stone, IAEA, INDC(NDS)-0833, 2021).", "Spin–orbit coupling is left out, which can move the gradients at and beside Sb. In our tests it moved some heavy elements' by next to nothing, and Bi's in Bi₂Se₃ by over half.", "The gradient at Ni is less sure than the known error says. In our repeats of gradients over 0.3 × 10²¹ V/m² that passed our other checks, our DFT code's and VASP's sizes differed by over a quarter at 17 of 48 sites of Ni and 12 of 44 of Ir, against 4% of all others."], "caution": "Some of these results are doubtful; see the notes after them.", "values": {"sites": {"Ba": {"Vzz_1e21_V_per_m2": -1.36, "asymmetry": 0.0, "isotope": "137Ba", "quadrupole_coupling_size_MHz": 7.74, "highest_NQR_line_MHz": 3.87}, "Ni": {"Vzz_1e21_V_per_m2": 0.26, "asymmetry": 0.0, "isotope": "61Ni", "quadrupole_coupling_size_MHz": 1.04, "highest_NQR_line_MHz": 0.518}, "Cu": {"Vzz_1e21_V_per_m2": -0.27, "asymmetry": 0.0, "Vzz_axis": "along c", "isotope": "63Cu", "quadrupole_coupling_size_MHz": 1.43, "highest_NQR_line_MHz": 0.714}, "Sb": {"Vzz_1e21_V_per_m2": 23.0, "asymmetry": 0.1, "isotope": "121Sb", "quadrupole_coupling_size_MHz": 302, "highest_NQR_line_MHz": 90.6}}}, "structure": {"cell": {"a": 4.562, "c": 11.212}, "sites": [["Ba", "2a", 0, 0, 0], ["Ni", "2c", 0, 0.5, 0.25], ["Cu", "2d", 0, 0.5, 0.75], ["Sb", "4e", 0, 0, 0.3586]], "relaxed_in": "r²SCAN", "starting_structure": "a calculated one from the Alexandria database"}, "ground_state": {"method": "r²SCAN", "program": "our DFT code", "energy_above_hull_meV_per_atom": 68, "magnetic_order": "none"}, "notes_on_the_results": {"notes": ["At Cu, a coarser mesh of k-points changes the gradient by 7%.", "By Löwdin's projections, Cu's d orbitals hold 9.77 electrons, and dxy + dx²−y² − (dxz + dyz)/2 − dz² is −0.01, with z along the axis of Vzz. These counts move charge from anions to cations, so they compare only between sites with like neighbours, and to about 0.03 electron. A positive imbalance makes Vzz more positive, but uneven p orbitals, which aren't counted, often outweigh it.", "At Ba, Ni and Sb, a coarser mesh of k-points may change the gradient by up to a quarter, or by 0.04 × 10²¹ V/m² where it is small."]}, "run_times": {"this_property": ["Our DFT code, r²SCAN single point with electric field gradients (5 atoms, 3,888 k-points): 21 s on 16 vCPUs (AMD EPYC).", "Our DFT code, r²SCAN single point with electric field gradients (5 atoms, 1,600 k-points): 26 s on 4 vCPUs (AMD EPYC).", "Our DFT code, r²SCAN single point (5 atoms, 864 k-points): 21 s on 4 vCPUs (AMD EPYC).", "Together these used 8.7 vCPU-minutes."]}}